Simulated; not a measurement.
{"formula": "Sc6GeS4", "space_group": "Cmcm", "property": "optical response and colour of a metal", "method": {"name": "r²SCAN", "program": "dft", "known_error": "In our tests on 21 metals, its reflectance near 633 nm missed the measured one by 4 percentage points in the median, but by 19 to 28 in copper, TiN and AuAl₂, and in an earlier test by 38 in VN."}, "notes": ["The spectrum is that of independent particles, without local fields or spin–orbit coupling. The free electrons' damping isn't calculated, but taken as 0.1 eV. The transitions between bands are smeared by 0.1 eV, and their lifetimes, which would smooth peaks and dips, are left out.", "A reflectance is a flat surface's at normal incidence, and the colour is that of its mirror reflection in daylight. They and ε are means over polarisations. The film is free-standing and has that mean ε, and the sunlight is AM1.5G. The sphere is far smaller than the wavelength, and a value for a range is a mean over photon energy. The dip is the lowest clear local minimum from 390 to 750 nm, and its place is only rough.", "The lowest plasmon is taken as the first energy at which ε₁ rises through zero with an ε₂ under 2, or under 5 if that zero is sharp. The strongest peak of energy loss can lie far higher. Over 8 eV ε₁ often grazes zero, so the plasmon can be many eV wide, and another zero could have counted. Its energy hasn't been tested against measurement."], "structure": {"cell": {"a": 3.714, "b": 12.057, "c": 18.427}, "sites": [["Sc", "4a", 0, 0, 0], ["Sc", "4c", 0, 0.1688, 0.25], ["Sc", "8f", 0, 0.273, 0.5862], ["Sc", "8f", 0, 0.4529, 0.1656], ["Ge", "4c", 0, 0.8327, 0.25], ["S", "8f", 0, 0.0899, 0.125], ["S", "8f", 0, 0.3618, 0.0417]], "relaxed_in": "r²SCAN", "starting_structure": "a calculated one from the Alexandria database"}, "values": {"unscreened_plasma_energy_of_free_electrons_eV": 2.23, "least_unscreened_plasma_energy_over_polarisations_eV": 1.78, "polarisation_of_plasmon_and_onset": "along b", "lowest_plasmon_eV": 18.67, "interband_onset_eV": null, "reflectance_percent": {"450 nm": 38, "550 nm": 36, "633 nm": 54, "650 nm": 56}, "permittivity_at_633_nm": {"ε1": -4.7, "ε2": 7.7}, "dip_in_reflectance": {"wavelength_nm": 530, "reflectance_percent": 34}, "interband_ε2": {"0.5 eV": 78, "0.75 eV": 38, "1 eV": 30, "1.25 eV": 23, "1.5 eV": 17, "2 eV": 7.4, "3 eV": 5.7, "5 eV": 5.9}, "plasmonic_quality_−ε1/ε2_at_633_nm": 0.61, "colour_CIELAB": {"L*": 70, "a*": 12, "b*": 3, "C*": 12}, "sunlight_absorbed_by_an_opaque_piece_percent": 45, "daylight_through_a_10_nm_film_percent": 51, "width_of_hyperbolic_range_eV": 0.0, "absorption_of_a_small_sphere_in_water_um2_per_um3": {"400 to 700 nm": 30, "700 to 1350 nm": 7.8}, "mean_interband_ε2_from_800_to_2500_nm": 33}, "ground_state": {"method": "r²SCAN", "program": "dft", "energy_above_hull_meV_per_atom": 14, "magnetic_order": "none"}, "notes_on_the_results": {"notes": ["The free electrons' plasma energy is 2.23 eV (2.4 along a, 2.5 along b and 1.8 along c). The plasmon is given for light polarised along b, where the crystal conducts best. That polarisation's ε₁ first rises through zero at 2.21 eV, but with an ε₂ of 6.2 that is too damped to count as a plasmon. The lowest zero that is sharp, or has little loss, is the plasmon at 18.67 eV.", "Up to 8 eV, the mean ε₂ of the transitions between bands has local peaks of 8.7 at 2.6 eV and 6.4 at 5.3 eV. For light polarised along b, the ε₂ of the transitions between bands is already over 1 at 0.3 eV, the lowest energy that is looked at, so no onset is given. A clear window, in which it stays under 1 just above the plasmon, is looked for only where the plasmon lies under 5 eV.", "At 633 nm, by axis, ε is −2.6 + 7.1i along a, −2.8 + 7.9i along b and −8.8 + 8.2i along c. Depending on the polarisation, it reflects 46% along a, 47% along b and 67% along c, a contrast of 21 points.", "Between 0.5 and 5 eV, a small sphere of it in water absorbs with its most prominent peak at 2.17 eV, where its cross-section for each volume is 32 μm² per μm³ and ε is −4.7 + 6.6i for the polarisation that absorbs most. By 5 eV that cross-section has risen further, to 43. The sphere's plasmon needs ε₁ near −3.5 and a small ε₂.", "From 6.95 eV to 7.81 eV, ε₁ is negative for one polarisation and positive for another, and that is the widest of several such stretches. But to count as hyperbolic it has to be larger in size than ε₂ in both, and no such range is 0.05 eV wide. Within that stretch it comes nearest at 7.53 eV, where ε is −0.58 + 5.6i along a, 0.13 + 5.4i along b and 0.62 + 5.8i along c."]}, "run_times": {"this_property": ["r²SCAN single point with independent-particle optics (22 atoms, 160 k-points, 180 empty bands): 88 min on 16 vCPUs (AMD EPYC)."]}}